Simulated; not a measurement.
{"formula": "La3RuRh", "space_group": "P2_1/c", "property": "orbital make-up of the electronic states", "method": {"name": "r²SCAN, with Löwdin's projections of the states", "program": "our DFT code", "known_error": "In our tests on 61 crystals, our DFT code and VASP agreed within 0.05 eV on a centre and 1 point on a share nine times in ten, but another choice of orbitals often changes a share by 10 to 60% of itself, and typically moves a centre by 0.1 eV, or by 0.3 for an early metal's d and 0.7 for a metal's p."}, "notes": ["Our DFT code projects the states on free atoms' orbitals, made orthogonal by Löwdin's method, and our own script averages over energy, so counts and shares are approximate.", "A shell's centre is the mean energy of the middle 80% of its filled states, over all its element's atoms, and its marks are the means around their 10% and 90% points. Its count includes its share of the bonds, so a formally empty shell has one too.", "Energies are from the Fermi level, and states are counted down to −12 eV, or −17 for La 5d. A shell may have gaps between its marks, so its centre is a mean and needn't be a level. Weight in a distant band can pull a mark far out, and the centre too.", "Densities of states are of both spins, and are converged to about 5%, except beside narrow peaks and in dips. Those at the Fermi level are averaged over about 0.1 eV, so beside a steep edge they take in its tail.", "The rest of the states lies in shells that aren't named, such as most elements' outer s, or in no orbital, as between the atoms. Most metals' empty p shells aren't projected on, so their neighbours' counts and shares take in part of that weight.", "The d shell of La is wide enough to take in part of the neighbours' states, so its weight in the filled states and at the Fermi level can be too high.", "The f shell of La is empty in the free atom, so its count is mixed in from other states, and its weight in the filled states and at the Fermi level depends much on the projection."], "structure": {"cell": {"a": 8.782, "b": 7.575, "c": 8.593, "beta": 106.11}, "sites": [["La", "4e", 0.0432, 0.0077, 0.2231], ["La", "4e", 0.2927, 0.6743, 0.1044], ["La", "4e", 0.3488, 0.2086, 0.025], ["Ru", "4e", 0.03, 0.1893, 0.4922], ["Rh", "4e", 0.4069, 0.5231, 0.816]], "relaxed_in": "r²SCAN", "starting_structure": "a calculated one from the Alexandria database"}, "values": {"filled_shells": {"La 5d": {"electrons_per_atom": 2.1, "centre_eV": -1.86, "lower_mark_eV": -3.1, "upper_mark_eV": -0.3}, "La 4f": {"electrons_per_atom": 0.2, "centre_eV": -1.61, "lower_mark_eV": -2.7, "upper_mark_eV": -0.4}, "Ru 4d": {"electrons_per_atom": 7.4, "centre_eV": -1.84, "lower_mark_eV": -2.8, "upper_mark_eV": -0.8}, "Rh 4d": {"electrons_per_atom": 8.4, "centre_eV": -2.28, "lower_mark_eV": -3.0, "upper_mark_eV": -1.4}}, "states_at_the_fermi_level_per_eV_per_atom": 0.53, "mean_states_per_eV_per_atom_in_ranges_from_the_fermi_level": {"−1.5 to 0 eV": 0.96, "−0.3 to 0 eV": 0.65, "0 to 0.3 eV": 0.61, "0 to 1.5 eV": 0.9}, "shares_at_the_fermi_level_percent": {"La 5d": 56, "Ru 4d": 10, "Rh 4d": 7, "La 4f": 5, "the rest": 22}, "states_at_the_fermi_level_per_eV_per_atom_of_its_element": {"La 5d": 0.49, "La 4f": 0.041, "Ru 4d": 0.27, "Rh 4d": 0.18}}, "ground_state": {"method": "r²SCAN", "program": "our DFT code", "energy_above_hull_meV_per_atom": 54, "magnetic_order": "none"}, "notes_on_the_results": {"notes": ["Within 1.5 eV of the Fermi level the density of states, per eV and atom and averaged over about 0.1 eV, is highest (1.51) at −1.30 eV. Within 1.5 eV of the Fermi level it is lowest (0.48) at −0.75 eV."]}, "run_times": {"this_property": ["Our DFT code, r²SCAN single point with density of states (20 atoms, 5×5×5 k-mesh, 576-point k-mesh for the density of states): 2.0 min on 16 vCPUs (AMD EPYC)."]}}